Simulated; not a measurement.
{"formula": "SrLaAuTe3", "space_group": "Cmcm", "property": "orbital make-up of the electronic states", "method": {"name": "r²SCAN+rVV10, with Löwdin's projections of the states", "program": "our DFT code", "known_error": "In our tests on 61 crystals, our DFT code and VASP agreed within 0.05 eV on a centre and 1 point on a share nine times in ten, but another choice of orbitals often changes a share by 10 to 60% of itself, and typically moves a centre by 0.1 eV, or by 0.3 for an early metal's d and 0.7 for a metal's p."}, "notes": ["Our DFT code projects the states on free atoms' orbitals, made orthogonal by Löwdin's method, and our own script averages over energy, so counts and shares are approximate.", "A shell's centre is the mean energy of the middle 80% of its filled states, over all its element's atoms, and its marks are the means around their 10% and 90% points. Its count includes its share of the bonds, so a formally empty shell has one too.", "Energies are from the valence-band top, and states are counted down to −12 eV, or −17 for La 5d, Te 5s and Te 5p. A shell may have gaps between its marks, so its centre is a mean and needn't be a level. Weight in a distant band can pull a mark far out, and the centre too.", "The shares of the highest filled and the lowest empty state are means over any states that are degenerate with them. Those within 0.3 eV can differ, since a flatter band nearby can outweigh that state.", "The rest of the states lies in shells that aren't named, such as most elements' outer s, or in no orbital, as between the atoms. Most metals' empty p shells aren't projected on, so their neighbours' counts and shares take in part of that weight.", "The empty d shell of Sr is projected on for the shares, and not for the counts.", "The d shells of Sr and La are wide enough to take in part of the neighbours' states, so their weight in the filled states can be too high.", "The f shell of La is empty in the free atom, so its count is mixed in from other states, and its weight in the filled states depends much on the projection.", "r²SCAN puts the empty f levels of La too low, so their share of the lowest empty states can be too high.", "These states are calculated without spin–orbit coupling, which would split Au 5d and Te 5p.", "The remaining notes are on the crystal's structure and ground state.", "Without spin–orbit coupling, a narrow gap in r²SCAN+rVV10 of a compound of Sb, Te, Hg or Tl can be too wide as well as too narrow.", "With spin–orbit coupling a gap in r²SCAN+rVV10 is usually too narrow, so it needn't be nearer the real one than the gap without."], "structure": {"cell": {"a": 4.455, "b": 14.752, "c": 11.721}, "sites": [["Sr", "4c", 0, 0.2403, 0.25], ["La", "4a", 0, 0, 0], ["Au", "4c", 0, 0.5307, 0.25], ["Te", "4c", 0, 0.9113, 0.25], ["Te", "8f", 0, 0.3514, 0.5661]], "relaxed_in": "r²SCAN+rVV10", "starting_structure": "a calculated one from the Alexandria database"}, "values": {"filled_shells": {"La 5d": {"electrons_per_atom": 2.0, "centre_eV": null, "lower_mark_eV": null, "upper_mark_eV": -1.0}, "La 4f": {"electrons_per_atom": 0.2, "centre_eV": -1.32, "lower_mark_eV": -4.2, "upper_mark_eV": -0.4}, "Au 5d": {"electrons_per_atom": 9.8, "centre_eV": -4.02, "lower_mark_eV": -4.7, "upper_mark_eV": -1.8}, "Te 5s": {"electrons_per_atom": 1.8, "centre_eV": -10.85, "lower_mark_eV": -11.2, "upper_mark_eV": -8.7}, "Te 5p": {"electrons_per_atom": 4.8, "centre_eV": -2.31, "lower_mark_eV": -4.5, "upper_mark_eV": -0.8}}, "shares_within_0.3_eV_of_the_valence_band_top_percent": {"Te 5p": 71, "Au 5d": 14, "La 4f": 6, "La 5d": 3, "Sr 4d": 3, "the rest": 2}, "shares_within_0.3_eV_of_the_conduction_band_bottom_percent": {"La 5d": 62, "Sr 4d": 17, "Te 5p": 7, "La 4f": 3, "Au 5d": 2, "Te 5s": 1, "the rest": 8}, "shares_of_the_highest_filled_state_percent": {"Te 5p": 77, "Au 5d": 14, "La 4f": 7, "Sr 4d": 1, "the rest": 1}, "shares_of_the_lowest_empty_state_percent": {"La 5d": 60, "Sr 4d": 21, "Te 5p": 5, "Au 5d": 3, "La 4f": 1, "Te 5s": 1, "the rest": 9}}, "ground_state": {"method": "r²SCAN+rVV10", "program": "our DFT code", "energy_above_hull_meV_per_atom": 45, "magnetic_order": "none"}, "notes_on_the_results": {"notes": ["Part of La 5d lies far down, among the s bands, which pull its lower mark down to −9.1 eV, and can pull its centre too, which comes out at −2.90 eV, so neither is given as a value."]}, "run_times": {"this_property": ["Our DFT code, r²SCAN+rVV10 single point with density of states, 2 runs (12 atoms, 108 k-points, 845-point k-mesh for the density of states): 40 to 44 s each on 16 vCPUs (AMD EPYC).", "Of these, the runs added for the analysis of the shells (methods run: r²SCAN+rVV10) used 12 vCPU-minutes.", "Of these, the runs added for the analysis of the band edges (methods run: r²SCAN+rVV10) used 11 vCPU-minutes.", "A calculation may also rest on runs that weren't added for it."]}}